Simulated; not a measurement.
{"formula": "KCu2TiCl8", "space_group": "P-1", "property": "relaxed structure and formation energy", "method": {"name": "r²SCAN+U+rVV10 (U = 1.4 eV on Ti)", "program": "dft", "known_error": "On oxides and halides with a U in our tests, it missed measured formation enthalpies by 0.03 eV per atom and volumes by 2% on average. Its competing phases and elements may have used any of our builds. Put on one zero, their energies agreed within 0.13 meV per atom in nine of ten, but about one magnetic run in fifty ended in another state."}, "notes": ["The hull is built from a list of measured and predicted phases of these elements, in the same method. Most of those were relaxed by a learned potential and then loosely by DFT, which in a few left the potential's cell as it was.", "The energies of the metals with a U, and of O₂, F₂ and Cl₂, each have a shift that is fitted to measured formation enthalpies.", "A label such as Cl1 counts that element's sites, in the structure's order.", "The formation energy is relative to bcc K, fcc Cu, Ti's fitted energy and Cl₂'s fitted energy.", "Our list of phases has no other structure of this formula, so none was compared.", "r²SCAN binds monovalent Cu in halides too weakly against divalent Cu and the metal, by 0.3 to 0.5 eV for each Cu atom in our tests against measurement. So it makes the real CuCl, CuBr and CuI unstable, and halides with less Cu too stable.", "Its gap is called direct or indirect in the zone of the magnetic cell, which is twice as large as the crystal's primitive cell and folds its bands.", "r²SCAN+U+rVV10 can choose the wrong magnetic order, or give one to a crystal that really has none."], "caution": "Some of these results are doubtful; see the notes after them.", "values": {"formation_energy_eV_per_atom": -1.366, "energy_above_hull_meV_per_atom": 40, "band_gap_eV": 0.28, "gap_is_direct": false, "least_direct_gap_eV": 0.41, "density_g_per_cm3": 2.81, "volume_Å3_per_atom": 24.52, "magnetic_order": "antiferromagnetic", "kind_of_order_is_decided_in_this_method": true, "net_moment_μB_per_formula_unit": 0.0, "dimensions_of_bonding": 3, "is_polar": false, "nearest_neighbours_Å": {"Cu–Cl": 2.22, "Ti–Cl": 2.29, "K–Cl": 3.09}, "neighbours": {"K": "8 Cl at 3.09 to 3.60 Å [2 more Cl at 4.09 Å]", "Cu": "4 Cl at 2.22 to 2.42 Å [CuCl₄, with angles of 96 to 146°]", "Ti": "6 Cl (2 at 2.29, 2 at 2.38 and 2 at 2.41 Å) [TiCl₆ octahedron]", "Cl1": "1 Ti at 2.41 Å, 1 Cu at 2.42 Å (Ti–Cl–Cu 120°) and 1 K at 3.27 Å", "Cl2": "1 Ti at 2.29 Å and 1 K at 3.09 Å", "Cl3": "1 Cu at 2.24 Å and 1 Ti at 2.38 Å (Cu–Cl–Ti 107°)", "Cl4": "2 Cu at 2.22 and 2.29 Å (84° apart) and 2 K at 3.20 and 3.60 Å"}, "shortest_distances_of_other_pairs_Å": {"Cu–Cu": 3.03, "Cu–Ti": 3.72}, "lowest_mixture_of_other_formulas": [{"formula": "K2TiCl6", "space_group": "Fm-3m", "share_of_atoms": 0.375, "formation_energy_eV_per_atom": -2.035, "structure_is_from": "the Materials Project"}, {"formula": "Cu3Cl4", "space_group": "I-42m", "share_of_atoms": 0.292, "formation_energy_eV_per_atom": -0.661, "structure_is_from": "OQMD"}, {"formula": "TiCl4", "space_group": "P2/c", "share_of_atoms": 0.208, "formation_energy_eV_per_atom": -1.724, "structure_is_by_analogy": true}, {"formula": "CuCl2", "space_group": "C2/m", "share_of_atoms": 0.125, "formation_energy_eV_per_atom": -0.73, "structure_is_from": "the Materials Project"}], "energy_above_that_mixture_meV_per_atom": 40}, "structure": {"cell": {"a": 5.977, "b": 6.441, "c": 8.19, "alpha": 71.52, "beta": 80.58, "gamma": 83.16}, "sites": [["K", "1a", 0, 0, 0], ["Cu", "2i", 0.4794, 0.5208, 0.8138], ["Ti", "1g", 0, 0.5, 0.5], ["Cl", "2i", 0.0893, 0.5092, 0.7737], ["Cl", "2i", 0.1553, 0.8303, 0.3635], ["Cl", "2i", 0.3557, 0.3038, 0.4538], ["Cl", "2i", 0.5015, 0.7723, 0.9539]], "relaxed_in": "r²SCAN+U+rVV10 (U = 1.4 eV on Ti)", "before_relaxation": {"source": "a calculated one from the Alexandria database", "space_group": "P-1", "cell": {"a": 6.146, "b": 6.86, "c": 8.5, "alpha": 70.03, "beta": 81.91, "gamma": 83.71}, "sites": [["K", "1a", 0, 0, 0], ["Cu", "2i", 0.4856, 0.5211, 0.8168], ["Ti", "1g", 0, 0.5, 0.5], ["Cl", "2i", 0.1163, 0.484, 0.7641], ["Cl", "2i", 0.1493, 0.8161, 0.3688], ["Cl", "2i", 0.3404, 0.3177, 0.4392], ["Cl", "2i", 0.4891, 0.7621, 0.9533]]}}, "notes_on_the_results": {"notes": ["DFT reaches this structure both by itself and after a learned potential has taken the relaxation's first steps. No distortion of lower symmetry was looked for, except any that an order of spins or orbitals brings, so the crystal may be unstable against one.", "Through its 4 Cl, Cu shares an edge with 1 Cu, and corners with 2 Ti. Through its 6 Cl, Ti shares corners with 4 Cu. That count leaves out K.", "The TiCl₄ in the mixture lies 19 meV per atom below a measured form, which is in space group P2_1/c (COD 2201249).", "Occupations of the d shells' natural orbitals, out of 1 for each spin, with U = 1.4 eV on Ti: Ti, 0.36, 0.32, 0.18, 0.17, 0.16 in both spins.", "The crystal has moments on Cu, which has no U, and in our tests on such compounds so narrow a gap in r²SCAN+U+rVV10 was typically a seventh of HSE06's."]}, "run_times": {"relaxation_and_ground_state": ["The learned potential PET-MAD, first guess at the structure, which DFT may not use (12 atoms): 14 s on 4 vCPUs (AMD EPYC).", "r²SCAN+U+rVV10 single point, 21 runs: from 8 s (12 atoms, 100 k-points, light settings) to 2.2 min (12 atoms, 336 k-points, spin-polarised) on 16 vCPUs, summing to 12 min.", "r²SCAN+U+rVV10 relaxation, 3 runs (12 atoms, spin-polarised): from 9 s (36 k-points, 2 steps) to 2.0 min (144 k-points, 7 steps) on 16 vCPUs (Intel Xeon), summing to 2.5 min.", "r²SCAN+U+rVV10 single point with band energies, 3 runs (24 atoms, 168 k-points, spin-polarised): from 60 s (bands at 46 k-points) to 2.3 min (bands at 155 k-points) on 16 vCPUs, summing to 5.1 min.", "Together these used 5.3 vCPU-hours."]}}